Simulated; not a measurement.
{"formula": "Dy2O3", "space_group": "P-3m1", "property": "core-level shift in X-ray photoemission", "of": {"line": "O 1s", "reference": "IrO₂, in space group 136"}, "method": {"name": "r²SCAN without spin–orbit coupling, with a core electron taken out of one atom in a supercell of 45 atoms, and the valence electrons relaxed (ΔSCF). Our own script subtracts the reference crystal's result", "program": "VASP 6.6.1, with our DFT code and pydefect 0.10.1 for a charged supercell's images", "known_error": "In our tests on 16 lines of oxides with a gap, 11 shifts were 0.4 to 1.5 eV above the measured ones, by 1.1 on average, and the others, which were Ti's and those of the narrow-gap Bi₂O₂Se, were up to 0.8 below them."}, "notes": ["The hole leaves the supercell charged. The screening part includes a correction of +0.58 eV for its periodic images, with the electrons' permittivity of 4.1 to 4.2 that our DFT code gives in r²SCAN.", "Counted from the valence band's top, as the known error's measurements of such crystals are too, a shift tells as much of that top as of the atom's charge. Counted from the Fermi level, as most spectra are, the line would lie higher by up to that top's real distance from the conduction band. The top is r²SCAN's, whose error differs between kinds of state, so a small shift between two crystals with unlike tops may be the functional's.", "The 4f electrons of Dy are held in the core, so the line is counted from a valence band's top that leaves out their levels, though those may be the real crystal's highest filled ones.", "The sites of O are numbered as the structure lists them, and a value without a site is the mean over its atoms.", "A positive shift is a higher binding energy than the reference's. The initial-state part is from the level's depth in the ground state, and the screening part is positive where the hole is screened less well than in the reference. Satellites, vibrations and surfaces are left out.", "The level's depth is from the crystal's own cell, and the screening part from two runs of the supercell with the same settings, with the hole and without. There the hole's atom is a species of its own, and the others may have softer PAW files.", "The reference was calculated at its measured structure.", "The remaining notes are on the crystal's structure and ground state.", "Dy is calculated as trivalent, with its 4f electrons held in the core, so their moment and levels are left out. Its PAW file is pslibrary's, regenerated with an added f projector that was set by agreement with VASP.", "The gap in r²SCAN is usually too narrow, but the 4f levels that are left out, above all Pr's and Tb's, can really lie inside a wide gap, and make the real one narrower still."], "caution": "The crystal's structure or ground state is in some doubt; see the notes after the results.", "values": {"binding_energy_from_the_valence_band_top_eV": 527.71, "binding_energy_shift_eV": -2.29, "initial_state_part_eV": -3.88, "screening_part_eV": 1.59, "binding_energy_from_the_valence_band_top_by_site_eV": {"O1": 527.61, "O2": 527.77}, "binding_energy_shift_by_site_eV": {"O1": -2.39, "O2": -2.23}, "initial_state_part_by_site_eV": {"O1": -3.79, "O2": -3.92}, "screening_part_by_site_eV": {"O1": 1.39, "O2": 1.69}, "counted_from": "the valence band's top", "reference_counted_from": "the Fermi level"}, "structure": {"cell": {"a": 3.656, "c": 5.808}, "sites": [["Dy", "2d", "1/3", "2/3", 0.2491], ["O", "1a", 0, 0, 0], ["O", "2d", "1/3", "2/3", 0.6459]], "relaxed_in": "r²SCAN", "starting_structure": "a calculated one from the Open Quantum Materials Database"}, "ground_state": {"method": "r²SCAN", "program": "our DFT code", "energy_above_hull_meV_per_atom": 44, "magnetic_order_without_4f_moments": "none"}, "notes_on_the_results": {"notes": ["The remaining notes are on the crystal's structure and ground state.", "The crystal lies 44 meV per atom above another structure of this formula, one from the Materials Project in space group Ia-3."]}, "run_times": {"this_property": ["Our DFT code, r²SCAN DFPT permittivity and Born charges with their ground state (5 atoms, 196 k-points, 256-point k-mesh for the field's response in a reduced basis, 864-point k-mesh for the sum of the electric susceptibility): 74 s on 4 vCPUs (AMD EPYC).", "pydefect, image-charge correction: 2 s on 4 vCPUs (AMD EPYC).", "Its runs, timed or not, include those on its reference."]}}